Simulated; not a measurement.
{"formula": "Y2CoF8", "space_group": "C2/m", "property": "band gap and magnetic moments under pressure", "method": {"name": "r²SCAN+U (U = 2.3 eV on Co), from cells of slightly less and more volume with the shape and atoms relaxed, at 0 K", "program": "dft", "known_error": "In our tests of r²SCAN on nine mostly stiff crystals without moments, the gap's dE/d ln V was on average 1.0 eV from the measured one and its dE/dP 7 meV per GPa, though a soft crystal's error per GPa can be many times that, and those tests say nothing of a magnet's slopes."}, "notes": ["The remaining notes are on the crystal's structure and ground state.", "In our tests on five chlorides and bromides, the gap in r²SCAN with a U was up to 1.5 eV too narrow. We have tested no fluoride, whose gap may be several eV too narrow.", "r²SCAN+U can choose the wrong magnetic order, or give one to a crystal that really has none."], "caution": "The crystal's structure or ground state is in some doubt; see the notes after the results.", "structure": {"cell": {"a": 9.498, "b": 7.041, "c": 4.569, "beta": 108.36}, "sites": [["Y", "4i", 0.3248, 0, 0.6161], ["Co", "2a", 0, 0, 0], ["F", "4i", 0.1326, 0, 0.7529], ["F", "4i", 0.4213, 0, 0.2024], ["F", "8j", 0.1504, 0.1927, 0.2656]], "relaxed_in": "r²SCAN+U (U = 2.3 eV on Co)", "starting_structure": "a calculated one from the Alexandria database"}, "values": {"gap_slope_with_pressure_meV_per_GPa": -15.3, "gap_slope_with_log_volume_eV": 1.31, "least_direct_gap_slope_with_log_volume_eV": 1.19, "log_moment_slope_with_log_volume": -0.01, "hydrostatic_bulk_modulus_GPa": 85.7}, "ground_state": {"method": "r²SCAN+U", "program": "dft", "energy_above_hull_meV_per_atom": 52, "band_gap_eV": 3.84, "magnetic_order": "ferromagnetic", "kind_of_order_is_decided_in_this_method": false}, "notes_on_the_results": {"notes": ["With 2% less and more volume (steps of 0.02 in ln V), and the shape and atoms relaxed, in the same magnetic order, the pressure changes by +1.82 and −1.61 GPa, which is a bulk modulus of 85.7 GPa. Each 1% of volume changes a by 0.14%, b by 0.25% and c by 0.59%, and the angles too.", "The r²SCAN+U gap changes by −26 meV when squeezed and by +26 meV when stretched, so dE/d ln V is 1.31 eV and dE/dP is −15.3 meV per GPa.", "The least direct gap changes by −24 meV when squeezed and by +23 meV when stretched, so its dE/d ln V is 1.19 eV and its dE/dP is −13.9 meV per GPa.", "The integral of the spin density's size, which is 0.28 μB per atom, changes by +0.01% when squeezed and by −0.01% when stretched, so d ln m/d ln V is −0.01. The net moment doesn't change.", "The remaining notes are on the crystal's structure and ground state.", "The magnetic order is undecided, since the lowest states are too close to rank with confidence.", "The gap depends on the order: in r²SCAN+U and on the same k-points, another state, with opposed spins and no net moment, has a gap that is 0.06 eV wider."]}, "run_times": {"this_property": ["r²SCAN+U relaxation in a fixed cell, 9 runs (11 atoms, 256 k-points, spin-polarised): from 16 s (2 steps) to 29 s (4 steps) on 16 vCPUs (AMD EPYC), summing to 3.5 min.", "r²SCAN+U single point with band energies, 3 runs (11 atoms, 256 k-points, bands at 81 k-points, spin-polarised): 14 to 20 s each on 16 vCPUs (AMD EPYC), summing to 51 s.", "Together these used 70 vCPU-minutes."]}}